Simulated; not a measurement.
{"formula": "Rb2NaVF6", "space_group": "R-3m", "property": "band gap and magnetic moments under pressure", "method": {"name": "r²SCAN+U (U = 1 eV on V), from cells of slightly less and more volume with the shape and atoms relaxed, at 0 K", "program": "dft", "known_error": "In our tests of r²SCAN on nine mostly stiff crystals without moments, the gap's dE/d ln V was on average 1.0 eV from the measured one and its dE/dP 7 meV per GPa, though a soft crystal's error per GPa can be many times that, and those tests say nothing of a magnet's slopes."}, "notes": ["The remaining notes are on the crystal's structure and ground state.", "In our tests on five chlorides and bromides, the gap in r²SCAN with a U was up to 1.5 eV too narrow. We have tested no fluoride, whose gap may be several eV too narrow.", "r²SCAN+U can choose the wrong magnetic order, or give one to a crystal that really has none.", "With a U, an order of the d orbitals can distort a crystal far more than it really does."], "caution": "Some of these results are doubtful; see the notes after them.", "values": {"gap_slope_with_pressure_meV_per_GPa": -11.6, "gap_slope_with_log_volume_eV": 0.56, "least_direct_gap_slope_with_log_volume_eV": 0.35, "log_moment_slope_with_log_volume": 0.02, "hydrostatic_bulk_modulus_GPa": 47.9}, "structure": {"cell": {"a": 5.963, "c": 14.672}, "sites": [["Rb", "6c", 0, 0, 0.2492], ["Na", "3a", 0, 0, 0], ["V", "3b", 0, 0, 0.5], ["F", "18h", 0.1539, 0.8461, 0.577]], "relaxed_in": "r²SCAN+U (U = 1 eV on V)", "starting_structure": "a measured one from the Crystallography Open Database"}, "ground_state": {"method": "r²SCAN+U", "program": "dft", "energy_above_hull_meV_per_atom": 0, "band_gap_eV": 1.8, "magnetic_order": "ferromagnetic", "kind_of_order_is_decided_in_this_method": false}, "notes_on_the_results": {"notes": ["With 2% less and more volume (steps of 0.02 in ln V), and the shape and atoms relaxed, in the same magnetic order, the pressure changes by +1.01 and −0.91 GPa, which is a bulk modulus of 47.9 GPa. Each 1% of volume changes a by 0.33% and c by 0.33%.", "The r²SCAN+U gap changes by −11 meV when squeezed and by +11 meV when stretched, so dE/d ln V is 0.56 eV and dE/dP is −11.6 meV per GPa.", "The least direct gap changes by −7 meV when squeezed and by +7 meV when stretched, so its dE/d ln V is 0.35 eV and its dE/dP is −7.3 meV per GPa.", "The integral of the spin density's size, which is 0.21 μB per atom, changes by −0.04% when squeezed and by +0.03% when stretched, so d ln m/d ln V is 0.02. The net moment doesn't change.", "A slope of under 1 eV in the volume is within the method's error, so even its sign is unsure.", "The remaining notes are on the crystal's structure and ground state.", "The crystal's structure is within 0.1 Å of space group Fm-3m.", "The crystal's relaxation began in space group Fm-3m with 10 atoms in the primitive cell, and didn't keep that symmetry.", "The magnetic order is undecided, since the lowest states are too close to rank with confidence.", "The gap depends on the order: in r²SCAN+U and on the same k-points, another state, with opposed spins and no net moment, has a gap that is 0.06 eV wider."]}, "run_times": {"this_property": ["r²SCAN+U relaxation in a fixed cell, 5 runs (10 atoms, 320 k-points, spin-polarised): from 11 s (1 step) to 21 s (3 steps) on 16 vCPUs (AMD EPYC), summing to 69 s.", "r²SCAN+U single point with band energies, 3 runs (10 atoms, 320 k-points, bands at 35 k-points, spin-polarised): 8 to 13 s each on 16 vCPUs, summing to 34 s.", "Together these used 27 vCPU-minutes."]}}